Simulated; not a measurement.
{"formula": "Sc5HfZn4", "space_group": "P4/mmm", "property": "plasma frequency and Fermi velocity", "method": {"name": "r²SCAN", "program": "The DFT code and BoltzTraP2 26.3.1", "known_error": "In our tests on 28 metals, its plasma frequencies missed the measured ones by 13% in the median and were mostly too high, most of all in the magnets Fe and FeSn, at 1.7 and 2.6 times the measured."}, "notes": ["BoltzTraP2 interpolated the bands from 288 irreducible k-points. The sums over the Fermi surface are at 300 K, without spin–orbit coupling. The plasma frequency is Drude's, unscreened. All electrons are taken to have one mean free path λ, which isn't calculated. Correlations that make electrons heavier are left out."], "values": {"plasma_frequency_eV": 3.29, "rms_fermi_velocity_1e5_m_per_s": 3.18, "resistivity_times_mean_free_path_1e-16_ohm_m2": 15.7, "lowest_plasma_frequency_eV": 1.96, "highest_plasma_frequency_eV": 3.78, "resistivity_times_mean_free_path_along_best_axis_1e-16_ohm_m2": 12.2, "resistivity_times_mean_free_path_along_worst_axis_1e-16_ohm_m2": 35.6}, "structure": {"cell": {"a": 3.283, "c": 18.052}, "sites": [["Sc", "1a", 0, 0, 0], ["Sc", "2g", 0, 0, 0.1875], ["Sc", "2g", 0, 0, 0.3788], ["Hf", "1d", 0.5, 0.5, 0.5], ["Zn", "2h", 0.5, 0.5, 0.0943], ["Zn", "2h", 0.5, 0.5, 0.282]], "relaxed_in": "r²SCAN", "starting_structure": "a calculated one from the Alexandria database"}, "ground_state": {"method": "r²SCAN", "program": "dft", "energy_above_hull_meV_per_atom": 27, "magnetic_order": "none"}, "notes_on_the_results": {"notes": ["The plasma frequency is 3.78 eV in the ab plane and 1.96 along c, with a root mean square of 3.29. On their own k-mesh, these sums have 0.80 states per eV and atom at the Fermi level.", "The resistivity times λ is 12.2 × 10⁻¹⁶ Ω m² in the ab plane and 35.6 along c, with a harmonic mean of 15.7."]}, "run_times": {"this_property": ["r²SCAN single point with band energies (10 atoms, 288 k-points, bands at 56 k-points): 15 s on 4 vCPUs (AMD EPYC).", "r²SCAN single point with band energies, 4 runs (10 atoms, 288 k-points): from 13 s (bands at 288 k-points) to 22 s (bands at 320 k-points) on 16 vCPUs (AMD EPYC), summing to 67 s.", "BoltzTraP2, band interpolation and Boltzmann transport, 3 runs (10 atoms): from 3 s (9 bands, 56 irreducible k-points) to 4 s (10 bands, 288 irreducible k-points) on 4 vCPUs (AMD EPYC), summing to 10 s.", "Together these used 20 vCPU-minutes."]}}